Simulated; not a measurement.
{"formula": "GaAlSe2", "space_group": "I4/mcm", "property": "elastic stiffness", "method": {"name": "r²SCAN, from the stresses under small strains with the atoms relaxed, at 0 K", "program": "dft", "known_error": "In our tests of r²SCAN on semiconductors and insulators without moments, the bulk modulus was typically 6% from the measured one (167 crystals), and the shear modulus 4%, mostly too high (57). The strained cells have tetrahedra with Blöchl's correction."}, "caution": "Some of these results are doubtful; see the notes after them.", "structure": {"cell": {"a": 7.851, "c": 6.193}, "sites": [["Ga", "4a", 0, 0, 0.25], ["Al", "4b", 0, 0.5, 0.25], ["Se", "8h", 0.1656, 0.6656, 0]], "relaxed_in": "r²SCAN", "starting_structure": "a calculated one from the Alexandria database"}, "values": {"bulk_modulus_GPa": null, "shear_modulus_GPa": null, "young_modulus_GPa": null, "poisson_ratio": null, "elastically_stable": null, "elastic_constants_GPa": null, "density_g_per_cm3": 4.43}, "ground_state": {"method": "r²SCAN", "program": "dft", "energy_above_hull_meV_per_atom": 127, "magnetic_order": "none"}, "notes_on_the_results": {"notes": ["A strain of about 1% moves atoms by up to 0.52 Å, and that cell ends about 16 meV per atom below the relaxed crystal. So the crystal is unstable, or only a small barrier keeps it from a lower structure, and there are no reliable elastic constants. Atoms of the site Ga move furthest, one of them roughly along b, under the strain ε₂ = +1%, ε₅ = −1.5% (x along a and y in the plane of a and b).", "A linear fit to the stresses all the same gives, in GPa, C₁₁ = 41.6, C₁₂ = 10.1, C₁₃ = 17.8, C₃₃ = 94.1, C₄₄ = 13.8, C₆₆ = 17.9 (atoms relaxed under strains of about 1%, x along a and y in the plane of a and b). Hill's mean of those gives a bulk modulus of 27.5 GPa and a shear modulus of 17.1 GPa. These numbers may be far off, and don't count as results.", "That fit includes the lower structure's stress, so its numbers aren't this crystal's.", "The remaining notes are on the crystal's structure and ground state.", "In r²SCAN, a gap as narrow as this crystal's is often half the real one, or less."]}, "run_times": {"this_property": ["r²SCAN relaxation in a fixed cell for the elastic constants, 4 runs (8 atoms, 11×11×11 k-mesh): from 15 s (4 steps) to 57 s (9 steps) on 16 vCPUs (AMD EPYC), summing to 2.1 min."]}}